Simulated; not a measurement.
{"formula": "NbSe2", "space_group": "P6_3/mmc", "property": "dilute substitutional solute", "of": {"solute": "Cu"}, "method": {"name": "r²SCAN+rVV10 supercell, relaxed in a fixed cell and corrected for its strain", "program": "dft", "known_error": "In pure non-magnetic metals, plain r²SCAN missed 22 measured heats of solution by 0.13 eV on average and up to 0.5, 32 changes of volume by 0.6 Å³ and up to 3.8, with transition metals' the worst, and 18 bindings with a vacancy by 0.07 eV and up to 0.2, and all three heats at saturation were 0.3 to 0.7 eV too high; no compound was checked; no magnet was checked in this functional."}, "notes": ["One atom of Cu took the place of one of Nb or Se in a ferromagnetic supercell of 54 atoms that repeats every 10.4 Å, and the atoms were relaxed in the fixed cell. Each of two unlike sites was calculated.", "The remaining notes are on the crystal's structure and ground state.", "r²SCAN+rVV10 can give a metal moments that are too large, or that the real one lacks, and can choose the wrong order."], "caution": "Some of these results are doubtful; see the notes after them.", "structure": {"cell": {"a": 3.475, "c": 12.811}, "sites": [["Nb", "2b", 0, 0, 0.25], ["Se", "4f", "1/3", "2/3", 0.12]], "relaxed_in": "r²SCAN+rVV10", "starting_structure": "a measured one from the Crystallography Open Database"}, "values": {"heat_of_solution_from_its_element_eV": null, "heat_of_solution_at_saturation_eV": null, "change_of_volume_Å3_per_solute_atom": null}, "ground_state": {"method": "r²SCAN+rVV10", "program": "dft", "energy_above_hull_meV_per_atom": 0, "magnetic_order": "ferromagnetic", "kind_of_order_is_decided_in_this_method": false}, "notes_on_the_results": {"notes": ["With the Cu on Nb, a check fails. It changes the moments of atoms over 5.1 Å away by up to 0.7 μB, so the supercell has left the crystal's magnetic state. So the numbers below are only as calculated, and none counts as a value.", "Its heat of solution on Nb is 1.15 eV, counted from fcc Cu (space group Fm-3m). That is for the growth of the host that favours the solute most, with a chemical potential, counted from the element at 0 K, of −2.67 eV for Nb, in equilibrium with solid NbSe₃ from the Materials Project. The heat would be 2.21 eV on Se, in the growth that favours each. So those differences needn't be site preferences. The Cu prefers the site of Nb to that of Se by 1.60 eV where the host is grown poorest in Nb, and the site of Se to that of Nb by 0.02 eV where it is poorest in Se. At saturation the heat on Nb is 1.57 eV, with chemical potentials, counted from the elements at 0 K, of −0.41 eV for Cu and −2.67 eV for Nb, in equilibrium with solid NbSe₃ from the Materials Project and solid Cu₃NbSe₄ from the Materials Project. The higher the heat at saturation, the less dissolves.", "With the Cu on Nb, relaxing moves the nearest atoms: 6 Se by 0.06 Å inwards. The Cu stays on the site, and as nearest neighbours has 6 Se at 2.55 Å. By the cell's stress and the host's bulk modulus, each atom of Cu would shrink the crystal by 2.9 Å³, or 13% of a mean atom's volume. The Cu has next to no moment. It changes the crystal's net moment by −6.52 μB.", "On Se the Cu would change the volume by −7.7 Å³, and has 3 Nb at 2.76 Å.", "No site between the atoms was calculated. Each cell was relaxed again after the Cu had been pushed 0.3 Å off its place, so that no symmetry could hold it. That relaxation gained 0.08 eV for the lone Cu on Nb, but a later run or check failed there, so the results above leave that out. A lower form may still have been missed. Zero-point motion and the entropy of vibrations are left out.", "The remaining notes are on the crystal's structure and ground state.", "The magnetic order is undecided, since the lowest states are too close to rank with confidence.", "The gap depends on the order: in r²SCAN+rVV10 and on the same k-points, another state, with opposed spins and no net moment, has a gap of 0.22 eV."]}, "run_times": {"this_property": ["Choice of a supercell: 4 s on 16 vCPUs (AMD EPYC).", "r²SCAN+rVV10 single point, 12 runs (spin-polarised): from 12 s (6 atoms, 1,620 k-points) to 14 min (54 atoms, 180 k-points) on 16 vCPUs (AMD EPYC), summing to 33 min.", "r²SCAN+rVV10 relaxation in a fixed cell, 7 runs (54 atoms, 3×3×3 k-mesh, spin-polarised): from 86 s (4 steps) to 9.5 min (6 steps) on 16 vCPUs (AMD EPYC), summing to 29 min.", "Together these used 16 vCPU-hours.", "Its runs, timed or not, include those on the perfect crystal, but not any shared ones behind its elements' energies and its competing phases."]}}